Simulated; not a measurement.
{"formula": "Sr5Ag2N", "space_group": "Fmmm", "property": "plasma frequency and Fermi velocity", "method": {"name": "r²SCAN+rVV10", "program": "The DFT code and BoltzTraP2 26.3.1", "known_error": "In our tests on 28 metals, its plasma frequencies missed the measured ones by 13% in the median and were mostly too high, most of all in the magnets Fe and FeSn, at 1.7 and 2.6 times the measured."}, "notes": ["BoltzTraP2 interpolated the bands from 938 irreducible k-points. The sums over the Fermi surface are at 300 K, without spin–orbit coupling. The plasma frequency is Drude's, unscreened. All electrons are taken to have one mean free path λ, which isn't calculated. Correlations that make electrons heavier are left out."], "structure": {"cell": {"a": 5.234, "b": 13.559, "c": 15.337}, "sites": [["Sr", "4a", 0, 0, 0], ["Sr", "16m", 0, 0.1334, 0.3784], ["Ag", "8i", 0, 0, 0.2084], ["N", "4b", 0, 0, 0.5]], "relaxed_in": "r²SCAN+rVV10", "starting_structure": "a calculated one from the Alexandria database"}, "values": {"plasma_frequency_eV": 2.66, "rms_fermi_velocity_1e5_m_per_s": 3.69, "resistivity_times_mean_free_path_1e-16_ohm_m2": 27.2, "lowest_plasma_frequency_eV": 2.31, "highest_plasma_frequency_eV": 3.11, "resistivity_times_mean_free_path_along_best_axis_1e-16_ohm_m2": 20.4, "resistivity_times_mean_free_path_along_worst_axis_1e-16_ohm_m2": 35.3}, "ground_state": {"method": "r²SCAN+rVV10", "program": "dft", "energy_above_hull_meV_per_atom": 74, "magnetic_order": "none"}, "notes_on_the_results": {"notes": ["The plasma frequency is 3.11 eV along a, 2.50 along b and 2.31 along c, with a root mean square of 2.66. On their own k-mesh, these sums have 0.68 states per eV and atom at the Fermi level.", "The resistivity times λ is 20.4 × 10⁻¹⁶ Ω m² along a, 30.2 along b and 35.3 along c, with a harmonic mean of 27.2."]}, "run_times": {"this_property": ["r²SCAN+rVV10 single point with band energies, 7 runs (8 atoms, 192 k-points): from 8 s (bands at 168 k-points) to 35 s (bands at 320 k-points) on 16 vCPUs, summing to 1.9 min.", "BoltzTraP2, band interpolation and Boltzmann transport, 4 runs (8 atoms, 4 bands): from 2 s (168 irreducible k-points) to 8 s (938 irreducible k-points) on 4 vCPUs (AMD EPYC), summing to 17 s.", "Together these used 31 vCPU-minutes."]}}